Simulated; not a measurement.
{"formula": "La4Bi2S9", "space_group": "Pnma", "property": "point defect", "of": {"defect": "Pb on Bi's site", "site": ["Bi", "4c", 0.4344, 0.25, 0.4445]}, "method": {"name": "HSE06 supercell at one k-point, with the atoms held where r²SCAN+rVV10 left them after a search in PBEsol, and corrected for its size", "program": "VASP 6.6.1, with our DFT code for the band gap and the permittivities, and pydefect 0.10.1 for the correction"}, "notes": ["Only the nearest neighbours are listed, so longer bonds may be left out."], "caution": "Some of these results are doubtful; see the notes after them.", "values": {"host_band_gap_eV": 1.71, "stable_charges": [1, -1], "transition_levels": [{"charges": "+1/-1", "above_valence_band_eV": 0.37, "below_conduction_band_eV": 1.33}]}, "structure": {"cell": {"a": 28.467, "b": 4.025, "c": 12.907}, "sites": [["La", "4c", 0.0509, 0.25, 0.2444], ["La", "4c", 0.1866, 0.25, 0.1124], ["La", "4c", 0.3075, 0.25, 0.9319], ["La", "4c", 0.3206, 0.25, 0.2674], ["Bi", "4c", 0.0606, 0.25, 0.5742], ["Bi", "4c", 0.4344, 0.25, 0.4445], ["S", "4c", 0.1341, 0.25, 0.9013], ["S", "4c", 0.1453, 0.25, 0.322], ["S", "4c", 0.1574, 0.25, 0.598], ["S", "4c", 0.2558, 0.25, 0.7358], ["S", "4c", 0.2687, 0.25, 0.469], ["S", "4c", 0.3881, 0.25, 0.6286], ["S", "4c", 0.4396, 0.25, 0.2115], ["S", "4c", 0.4602, 0.25, 0.9049], ["S", "4c", 0.4987, 0.25, 0.6119]], "relaxed_in": "r²SCAN+rVV10", "starting_structure": "a calculated one from the Materials Project"}, "ground_state": {"method": "r²SCAN+rVV10", "program": "our DFT code", "energy_above_hull_meV_per_atom": 13, "magnetic_order": "none"}, "notes_on_the_results": {"notes": ["Charges from +1 to −1 were calculated, in a supercell of 180 atoms whose images lie 12.1 Å apart. There, at one mean-value k-point, away from Γ, VASP relaxed ten defect structures with PBEsol, and then, with r²SCAN+rVV10, the best at each charge that the defect held. A relaxation stops, often at its first step in the second functional, once it is predicted to gain under 4 meV more in the first or 8 meV in the second, and that gain is counted. One that runs out of steps may have up to 50 meV left. The size correction (after Kumagai and Oba) uses a static permittivity of 23 to 30 by axis. Of two sites it is on the one that is lowest at a charge of −1, by 0.13 eV in PBEsol. Its other charges were started only there, and on another site its levels may differ.", "VASP then ran HSE06 on four of the defect's structures and on the perfect cell, with the atoms held. Those are the states that were stable in r²SCAN or might become so, and the hybrid hasn't tested any other charge. The valence-band top is the perfect cell's highest level, moved by r²SCAN's step from its k-point to the true top, and the gap of 1.7 eV is HSE06's by our DFT code. These values leave out spin–orbit coupling, which narrows the ground state's gap by 0.03 eV.", "As the Fermi level rises through the gap, the defect's charge goes from +1 to −1. (+1/−1) lies 0.37 eV above the valence-band top and 1.33 eV below the conduction-band bottom. It takes more than one electron at once (negative U), and there the charge 0 lies 0.21 eV higher.", "Counting from the valence-band top, the study from r²SCAN+rVV10's energies, in the same gap, has (+1/−1) at 0.27 eV.", "At a charge of −1, it has 7 S at 2.80 to 3.04 Å, where Bi had 7 S at 2.72 to 3.01 Å. At a charge of +1, it has 7 S at 2.74 to 3.00 Å, where Bi had 7 S at 2.72 to 3.01 Å, and lies 0.4 Å off the site, and two S have formed a bond of 2.12 Å.", "Spin–orbit coupling is left out, and could move a level in the 6p shell of Pb by half an eV or more, though hardly one in its 6s shell. Much of the conduction-band bottom lies on La, whose 4f levels r²SCAN+rVV10 misplaces, so the defect's levels are less sure than usual.", "The remaining notes are on the crystal's structure and ground state.", "Spin–orbit coupling narrows the gap in r²SCAN+rVV10 little, if at all. In our tests on such compounds of Pb, Bi or Po, that gap was typically 20 to 30% narrower than HSE06's, which may itself be too wide."], "on_the_method": {"known_error": "Only two deep acceptors' levels were checked, which were 0.06 and 0.13 eV deeper than measured."}}, "run_times": {"this_property": ["Our DFT code, r²SCAN single point, 2 runs (60 atoms): 23 s (10 k-points) and 47 s (28 k-points) on 16 vCPUs (AMD EPYC).", "Our DFT code, r²SCAN single point with band energies, 2 runs (60 atoms, 10 k-points): 35 s (bands at 9 k-points) and 99 s (bands at 40 k-points) on 16 vCPUs (AMD EPYC).", "Our DFT code, HSE06 single point (60 atoms, 6 k-points): 12 min on 32 vCPUs (AMD EPYC).", "Our DFT code, r²SCAN single point with band energies (60 atoms, 21 k-points, bands at 4 k-points): 21 s on 16 vCPUs (AMD EPYC).", "Our DFT code, r²SCAN DFPT Γ-point phonons, permittivity and Born charges with their ground state (60 atoms, 16 k-points, further k-points of its own for the field's response): 15 min on 16 vCPUs (AMD EPYC).", "pydefect, finite-size charge corrections, 18 runs: 2 to 18 s each on 4 vCPUs, summing to 1.8 min.", "Its runs, timed or not, include those on the perfect crystal, and the semilocal search for the defect's structures."]}}